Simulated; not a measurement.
{"formula": "In2TeO6", "space_group": "P4_2/mnm", "property": "relaxed structure and formation energy", "method": {"name": "r²SCAN", "program": "dft", "known_error": "On oxides and halides in our tests, it missed measured formation enthalpies by 0.07 eV per atom and volumes by 1% on average. Its competing phases and elements may have used any of our builds. Put on one zero, their energies agreed within 0.13 meV per atom in nine of ten, but about one magnetic run in fifty ended in another state."}, "notes": ["A learned potential took the relaxation's first steps, and DFT finished it. No distortion of lower symmetry was looked for, except any that an order of spins or orbitals brings, so the crystal may be unstable against one.", "The values with spin–orbit coupling rest on a further run, with no atom moved. All the others leave it out.", "The hull is built from a list of measured and predicted phases of these elements, in the same method. Most of those were relaxed by a learned potential and then loosely by DFT, which in a few left the potential's cell as it was.", "A label such as O1 counts that element's sites, in the structure's order.", "The gap of an oxide of Zn, Cd, In or tetravalent Sn in r²SCAN is often half the real one."], "values": {"formation_energy_eV_per_atom": -1.558, "energy_above_hull_meV_per_atom": 24, "cohesive_energy_eV_per_atom": 4.24, "band_gap_eV": 1.36, "gap_is_direct": true, "least_direct_gap_eV": 1.36, "density_g_per_cm3": 6.77, "volume_Å3_per_atom": 12.36, "magnetic_order": "none", "formation_energy_with_spin_orbit_eV_per_atom": -1.548, "band_gap_with_spin_orbit_eV": 1.36, "least_direct_gap_with_spin_orbit_eV": 1.36, "dimensions_of_bonding": 3, "is_polar": false, "nearest_neighbours_Å": {"Te–O": 1.93, "In–O": 2.14}, "neighbours": {"In": "6 O (2 at 2.14, 2 at 2.16 and 2 at 2.17 Å) [InO₆ octahedron, angles 71 to 102°]", "Te": "6 O (4 at 1.93 and 2 at 1.94 Å) [TeO₆ octahedron, angles 82 to 98°]", "O1": "1 Te at 1.94 Å and 2 In at 2.16 Å", "O2": "1 Te at 1.93 Å and 2 In at 2.14 and 2.17 Å"}, "shortest_distances_of_other_pairs_Å": {"In–In": 3.18}, "lowest_mixture_of_other_formulas": [{"formula": "In6TeO12", "space_group": "R-3", "share_of_atoms": 0.704, "formation_energy_eV_per_atom": -1.719, "structure_is_from": "the Materials Project"}, {"formula": "TeO3", "space_group": "R-3c", "share_of_atoms": 0.296, "formation_energy_eV_per_atom": -0.932, "structure_is_from": "the Materials Project"}], "energy_above_that_mixture_meV_per_atom": -72}, "structure": {"cell": {"a": 4.806, "c": 9.63}, "sites": [["In", "4e", 0, 0, 0.3347], ["Te", "2a", 0, 0, 0], ["O", "4f", 0.2847, 0.2847, 0], ["O", "8j", 0.3136, 0.3136, 0.3483]], "relaxed_in": "r²SCAN", "before_relaxation": {"source": "a calculated one from the Open Quantum Materials Database", "space_group": "P4_2/mnm", "cell": {"a": 4.797, "c": 9.693}, "sites": [["In", "4e", 0, 0, 0.3342], ["Te", "2a", 0, 0, 0], ["O", "4f", 0.2861, 0.2861, 0], ["O", "8j", 0.313, 0.313, 0.3476]]}}, "notes_on_the_results": {"notes": ["Through its 6 O, In shares edges with 1 In and 1 Te, and corners with 4 In (In–O–In 122°) and 4 Te. Through its 6 O, Te shares edges with 2 In, and corners with 8 In.", "The formation energy is relative to tetragonal In, trigonal Te and O₂ molecules.", "The crystal lies 24 meV per atom above another structure of this formula, one from the Materials Project in space group P321. That structure has a formation energy of −1.581 eV per atom and 12.4 Å³ per atom, and is listed with 27 atoms in its primitive cell. On its own mesh of k-points, that structure's gap is 2.0 eV in r²SCAN. The Materials Project or the COD lists a sample in that space group.", "The relaxed crystal is itself among the listed phases, one built by analogy with a form of Ga₂TeO₆.", "No moments survive from a start with parallel spins.", "The band gap is direct, at Γ."]}, "run_times": {"relaxation_and_ground_state": ["The learned potential PET-MAD, first guess at the structure, which DFT may not use (18 atoms): 11 s on 4 vCPUs (AMD EPYC).", "r²SCAN single point, 3 runs (18 atoms): from 7 s (32 k-points) to 16 s (192 k-points) on 4 vCPUs (AMD EPYC), summing to 39 s.", "r²SCAN relaxation (18 atoms, 75 k-points, 5 steps): 14 s on 4 vCPUs (AMD EPYC).", "r²SCAN single point with band energies, 2 runs (18 atoms, 75 k-points): 11 s (bands at 3 k-points) and 15 s (bands at 45 k-points) on 4 vCPUs (AMD EPYC).", "r²SCAN+SOC single point with band energies (18 atoms, 32 k-points, bands at 9 k-points): 7 s on 16 vCPUs (AMD EPYC).", "Together these used 7.9 vCPU-minutes."]}}